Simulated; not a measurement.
{"formula": "HfS", "space_group": "P-6m2", "property": "band gap", "method": {"name": "HSE06, without phonons or spin–orbit coupling, but for the values that name the coupling", "program": "dft", "known_error": "In our tests HSE06 closed several narrow gaps, of up to 0.3 eV, and an optical one of 0.75 eV. A zero can also be false where the real crystal has a lower symmetry."}, "notes": ["The calculation keeps the crystal's symmetry, so it could miss a gap that needs orbitals or charges to order, or atoms to pair."], "structure": {"cell": {"a": 3.393, "c": 3.435}, "sites": [["Hf", "1a", 0, 0, 0], ["S", "1d", "1/3", "2/3", 0.5]], "relaxed_in": "r²SCAN", "starting_structure": "a calculated one from the Materials Project"}, "values": {"band_gap_eV": 0.0, "band_gap_with_spin_orbit_eV": 0.0}, "ground_state": {"method": "r²SCAN", "program": "dft", "energy_above_hull_meV_per_atom": 0, "band_gap_eV": 0.0, "band_gap_with_spin_orbit_eV": 0.0, "magnetic_order": "none"}, "notes_on_the_results": {"notes": ["The valence and conduction bands overlap, by at least 0.24 eV.", "When HSE06 is made self-consistent with spin–orbit coupling, any gap is still under 0.05 eV."]}, "run_times": {"this_property": ["HSE06 single point with band energies (2 atoms, 8×8×8 k-mesh, bands at 8 k-points): 38 s on 16 vCPUs (AMD EPYC).", "HSE06+SOC single point with band energies (2 atoms, 8×8×8 k-mesh, bands at 3 k-points): 83 s on 16 vCPUs (AMD EPYC).", "Together these used 32 vCPU-minutes."]}}